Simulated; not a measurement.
{"series": "Ions by the loss of Cl from SiClₙ(NMe2), in the gas", "what_changes": "the number of Cl ligands, n", "about": "These values are gathered from the members' own records, and the series may have further members that aren't given here. A pair of members is compared in the methods that have both. The methods disagree on it if two put it in opposite orders, each by more than any stated margin, and it's otherwise too close to tell if one is within that margin. Signs are counted likewise. A percentage is null where the mean size is within the margin. Agreement between methods doesn't show that they're right.", "quantities": [{"quantity": "the threshold at 0 K of dissociative attachment, with the electron on what is lost, in eV", "methods_and_checks": ["A threshold is the least energy that an electron has to bring for the parts at rest, with no barrier or resonance calculated, and a negative one means that the step gives out energy. Single points in PySCF, in a triple-zeta basis with diffuse functions (quadruple zeta for CCSD(T)), on ωB97X-D3(BJ) structures, with a shared spin–orbit shift and, unless the value is vertical, zero-point energy. A member may never have been made. Each ion has the lowest form that any start reached. Other isomers weren't searched for, and may lie lower. Thresholds of attachment aren't checked against measurements."], "members": [{"member": "e⁻ + SiCl(NMe2) → Si(NMe2) + Cl⁻", "ωB97M-V": 1.02, "PBE0-D3(BJ)": 0.93, "r²SCAN-D4": 0.89, "B2GP-PLYP-D3(BJ)": 0.94, "CCSD(T)": 0.95}, {"member": "e⁻ + SiCl2(NMe2) → SiCl(NMe2) + Cl⁻", "ωB97M-V": -1.01, "PBE0-D3(BJ)": -0.69, "r²SCAN-D4": -0.62, "B2GP-PLYP-D3(BJ)": -0.84, "CCSD(T)": -0.92}, {"member": "e⁻ + SiCl3(NMe2) → SiCl2(NMe2) + Cl⁻", "ωB97M-V": 1.22, "PBE0-D3(BJ)": 1.09, "r²SCAN-D4": 1.01, "B2GP-PLYP-D3(BJ)": 1.15, "CCSD(T)": 1.22}], "agreement": {"margin": 0.05, "all methods": {"on_each_member's_sign": {"agree": 3, "disagree": 0}, "on_each_pair's_order": {"agree": 3, "disagree": 0}}, "PBE0-D3(BJ) against ωB97M-V": {"on_each_member's_sign": {"agree": 3, "disagree": 0}, "on_each_pair's_order": {"agree": 3, "disagree": 0}, "mean_difference": 0.0333, "mean_absolute_difference_as_percent_of_the_mean_size": 16.6, "mean_absolute_difference_in_changes_between_members_as_percent_of_their_mean_size": 20.2}, "r²SCAN-D4 against ωB97M-V": {"on_each_member's_sign": {"agree": 3, "disagree": 0}, "on_each_pair's_order": {"agree": 3, "disagree": 0}, "mean_difference": 0.0167, "mean_absolute_difference_as_percent_of_the_mean_size": 22.5, "mean_absolute_difference_in_changes_between_members_as_percent_of_their_mean_size": 26.9}, "B2GP-PLYP-D3(BJ) against ωB97M-V": {"on_each_member's_sign": {"agree": 3, "disagree": 0}, "on_each_pair's_order": {"agree": 3, "disagree": 0}, "mean_difference": 0.00667, "mean_absolute_difference_as_percent_of_the_mean_size": 9.8, "mean_absolute_difference_in_changes_between_members_as_percent_of_their_mean_size": 11.2}, "CCSD(T) against ωB97M-V": {"on_each_member's_sign": {"agree": 3, "disagree": 0}, "on_each_pair's_order": {"agree": 3, "disagree": 0}, "mean_difference": 0.00667, "mean_absolute_difference_as_percent_of_the_mean_size": 4.9, "mean_absolute_difference_in_changes_between_members_as_percent_of_their_mean_size": 7.2}}}, {"quantity": "the threshold at 0 K of dissociative ionisation, in eV", "methods_and_checks": ["A threshold is the least energy that an electron has to bring for the parts at rest, with no barrier or resonance calculated, and a negative one means that the step gives out energy. Single points in PySCF, in a triple-zeta basis with diffuse functions (quadruple zeta for CCSD(T)), on ωB97X-D3(BJ) structures, with a shared spin–orbit shift and, unless the value is vertical, zero-point energy. A member may never have been made. Each ion has the lowest form that any start reached. Other isomers weren't searched for, and may lie lower. The check that follows covers only the members that are marked as within it. On 16 measured thresholds of dissociative ionisation (of halomethanes, three hydrides and three carbonyls), ωB97M-V is off by a mean of 0.25 eV (2.1%), which passes the limit of 3% that was set beforehand, as do its trends."], "members": [{"member": "e⁻ + SiCl(NMe2) → Si(NMe2)⁺ + Cl + 2 e⁻", "ωB97M-V": 10.84, "PBE0-D3(BJ)": 10.99, "r²SCAN-D4": 11.04, "B2GP-PLYP-D3(BJ)": 10.8, "CCSD(T)": 10.87}, {"member": "e⁻ + SiCl2(NMe2) → SiCl(NMe2)⁺ + Cl + 2 e⁻", "ωB97M-V": 11.22, "PBE0-D3(BJ)": 11.27, "r²SCAN-D4": 11.27, "B2GP-PLYP-D3(BJ)": 11.14, "CCSD(T)": 11.2}, {"member": "e⁻ + SiCl3(NMe2) → SiCl2(NMe2)⁺ + Cl + 2 e⁻", "ωB97M-V": 11.36, "PBE0-D3(BJ)": 11.34, "r²SCAN-D4": 11.33, "B2GP-PLYP-D3(BJ)": 11.24, "CCSD(T)": 11.34}], "agreement": {"margin": 0.05, "all methods": {"on_each_member's_sign": {"agree": 3, "disagree": 0}, "on_each_pair's_order": {"agree": 3, "disagree": 0}}, "PBE0-D3(BJ) against ωB97M-V": {"on_each_member's_sign": {"agree": 3, "disagree": 0}, "on_each_pair's_order": {"agree": 3, "disagree": 0}, "mean_difference": 0.06, "mean_absolute_difference_as_percent_of_the_mean_size": 0.7, "mean_absolute_difference_in_changes_between_members_as_percent_of_their_mean_size": 32.7}, "r²SCAN-D4 against ωB97M-V": {"on_each_member's_sign": {"agree": 3, "disagree": 0}, "on_each_pair's_order": {"agree": 3, "disagree": 0}, "mean_difference": 0.0733, "mean_absolute_difference_as_percent_of_the_mean_size": 0.8, "mean_absolute_difference_in_changes_between_members_as_percent_of_their_mean_size": 44.2}, "B2GP-PLYP-D3(BJ) against ωB97M-V": {"on_each_member's_sign": {"agree": 3, "disagree": 0}, "on_each_pair's_order": {"agree": 3, "disagree": 0}, "mean_difference": -0.08, "mean_absolute_difference_as_percent_of_the_mean_size": 0.7, "mean_absolute_difference_in_changes_between_members_as_percent_of_their_mean_size": 15.4}, "CCSD(T) against ωB97M-V": {"on_each_member's_sign": {"agree": 3, "disagree": 0}, "on_each_pair's_order": {"agree": 3, "disagree": 0}, "mean_difference": -0.00333, "mean_absolute_difference_as_percent_of_the_mean_size": 0.2, "mean_absolute_difference_in_changes_between_members_as_percent_of_their_mean_size": 9.6}}}, {"quantity": "the threshold at 0 K of dissociative attachment, with the electron on what remains, in eV", "methods_and_checks": ["A threshold is the least energy that an electron has to bring for the parts at rest, with no barrier or resonance calculated, and a negative one means that the step gives out energy. Single points in PySCF, in a triple-zeta basis with diffuse functions (quadruple zeta for CCSD(T)), on ωB97X-D3(BJ) structures, with a shared spin–orbit shift and, unless the value is vertical, zero-point energy. A member may never have been made. Each ion has the lowest form that any start reached. Other isomers weren't searched for, and may lie lower. Thresholds of attachment aren't checked against measurements."], "members": [{"member": "e⁻ + SiCl(NMe2) → Si(NMe2)⁻ + Cl", "note": "The singlet of Si(NMe2)⁻ lies too close to its triplet to be sure of its spin.", "ωB97M-V": 4.56, "PBE0-D3(BJ)": 4.22, "r²SCAN-D4": 4.17, "B2GP-PLYP-D3(BJ)": 4.38, "CCSD(T)": 4.33}, {"member": "e⁻ + SiCl2(NMe2) → SiCl(NMe2)⁻ + Cl", "ωB97M-V": 2.44, "PBE0-D3(BJ)": 2.51, "r²SCAN-D4": 2.58, "B2GP-PLYP-D3(BJ)": 2.48, "CCSD(T)": 2.41}, {"member": "e⁻ + SiCl3(NMe2) → SiCl2(NMe2)⁻ + Cl", "ωB97M-V": 2.42, "PBE0-D3(BJ)": 2.47, "r²SCAN-D4": 2.53, "B2GP-PLYP-D3(BJ)": 2.46, "CCSD(T)": 2.44}], "agreement": {"margin": 0.05, "all methods": {"on_each_member's_sign": {"agree": 3, "disagree": 0}, "on_each_pair's_order": {"agree": 2, "disagree": 0, "too_close_to_tell": 1}}, "PBE0-D3(BJ) against ωB97M-V": {"on_each_member's_sign": {"agree": 3, "disagree": 0}, "on_each_pair's_order": {"agree": 2, "disagree": 0, "too_close_to_tell": 1}, "mean_difference": -0.0733, "mean_absolute_difference_as_percent_of_the_mean_size": 4.9, "mean_absolute_difference_in_changes_between_members_as_percent_of_their_mean_size": 19.2}, "r²SCAN-D4 against ωB97M-V": {"on_each_member's_sign": {"agree": 3, "disagree": 0}, "on_each_pair's_order": {"agree": 2, "disagree": 0, "too_close_to_tell": 1}, "mean_difference": -0.0467, "mean_absolute_difference_as_percent_of_the_mean_size": 6.8, "mean_absolute_difference_in_changes_between_members_as_percent_of_their_mean_size": 24.8}, "B2GP-PLYP-D3(BJ) against ωB97M-V": {"on_each_member's_sign": {"agree": 3, "disagree": 0}, "on_each_pair's_order": {"agree": 2, "disagree": 0, "too_close_to_tell": 1}, "mean_difference": -0.0333, "mean_absolute_difference_as_percent_of_the_mean_size": 2.8, "mean_absolute_difference_in_changes_between_members_as_percent_of_their_mean_size": 10.3}, "CCSD(T) against ωB97M-V": {"on_each_member's_sign": {"agree": 3, "disagree": 0}, "on_each_pair's_order": {"agree": 2, "disagree": 0, "too_close_to_tell": 1}, "mean_difference": -0.08, "mean_absolute_difference_as_percent_of_the_mean_size": 3.0, "mean_absolute_difference_in_changes_between_members_as_percent_of_their_mean_size": 11.7}}}]}